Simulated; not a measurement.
{"formula": "CaPdH3", "space_group": "Pm-3m", "property": "relaxed structure and formation energy", "method": {"name": "r²SCAN", "program": "dft", "known_error": "On compounds other than oxides and halides in our tests, it missed measured formation enthalpies by 0.06 eV per atom and volumes by 1.6% on average. Its competing phases and elements may have used any of our builds. Put on one zero, their energies agreed within 0.13 meV per atom in nine of ten, but about one magnetic run in fifty ended in another state."}, "notes": ["A learned potential took the relaxation's first steps, and DFT finished it. No distortion of lower symmetry was looked for, except any that an order of spins or orbitals brings, so the crystal may be unstable against one.", "The hull is built from a list of measured and predicted phases of these elements, in the same method. Most of those were relaxed by a learned potential and then loosely by DFT, which in a few left the potential's cell as it was.", "In our tests the cohesive energies of 22 transition metals missed by 0.4 eV per atom on average, and a compound carries its elements' errors in proportion.", "The states at the Fermi level are averaged over about 0.1 eV.", "The formation energy leaves out zero-point energy, which matters with so much hydrogen.", "The formation energy is relative to fcc Ca, fcc Pd (ferromagnetic in r²SCAN, unlike the real metal; the moments lower that metal by about 10 meV per Pd atom) and H₂ molecules.", "Our list of phases has no other structure of this formula, so none was compared.", "The relaxed crystal is itself among the listed phases, one from the Materials Project."], "structure": {"cell": {"a": 3.7}, "sites": [["Ca", "1a", 0, 0, 0], ["Pd", "1b", 0.5, 0.5, 0.5], ["H", "3c", 0, 0.5, 0.5]], "relaxed_in": "r²SCAN", "before_relaxation": {"source": "a calculated one from the Materials Project", "space_group": "Pm-3m", "cell": {"a": 3.707}, "sites": [["Ca", "1a", 0, 0, 0], ["Pd", "1b", 0.5, 0.5, 0.5], ["H", "3c", 0, 0.5, 0.5]]}}, "values": {"formation_energy_eV_per_atom": -0.576, "energy_above_hull_meV_per_atom": 0, "cohesive_energy_eV_per_atom": 3.21, "band_gap_eV": 0.0, "states_at_fermi_level_per_eV_per_atom": 0.12, "unenhanced_sommerfeld_coefficient_mJ_per_K2_per_mol_of_atoms": 0.29, "density_g_per_cm3": 4.9, "volume_Å3_per_atom": 10.13, "magnetic_order": "none", "dimensions_of_bonding": 3, "is_polar": false, "nearest_neighbours_Å": {"Pd–H": 1.85, "Ca–H": 2.62}, "neighbours": {"Ca": "12 H at 2.62 Å [CaH₁₂ cuboctahedron]", "Pd": "6 H at 1.85 Å [PdH₆ octahedron]", "H": "2 Pd at 1.85 Å (180° apart) and 4 Ca at 2.62 Å"}, "shortest_distances_of_other_pairs_Å": {"Ca–Pd": 3.2, "Ca–Ca": 3.7, "Pd–Pd": 3.7}, "lowest_mixture_of_other_formulas": [{"formula": "Ca2PdH6", "space_group": "I4/mmm", "share_of_atoms": 0.6, "formation_energy_eV_per_atom": -0.571, "structure_is_from": "Alexandria"}, {"formula": "CaPd2H3", "space_group": "Immm", "share_of_atoms": 0.4, "formation_energy_eV_per_atom": -0.495, "structure_is_by_analogy": true}], "energy_above_that_mixture_meV_per_atom": -35}, "notes_on_the_results": {"notes": ["Through its 12 H, Ca shares faces with 6 Ca and 8 Pd, and corners with 12 Ca. Through its 6 H, Pd shares faces with 8 Ca, and corners with 6 Pd (Pd–H–Pd 180°).", "No moments survive from a start with parallel spins."]}, "run_times": {"relaxation_and_ground_state": ["r²SCAN single point, 4 runs (5 atoms): from 3 s (256 k-points, spin-polarised) to 6 s (13×13×13 k-mesh) on 4 vCPUs, summing to 15 s.", "r²SCAN relaxation (5 atoms, 686 k-points, 5 steps): 3 s on 4 vCPUs (AMD EPYC).", "r²SCAN single point with band energies (5 atoms, 864 k-points, bands at 146 k-points): 4 s on 4 vCPUs (AMD EPYC).", "Together these used 88 vCPU-seconds."]}}